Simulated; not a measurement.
{"title": "Co-reactant's ligand exchange, on hydroxylated monoclinic HfO₂(-111), with 2.3 terminal OH and 2.3 bridging OH per nm²: first WCl₅ binds at O–H and loses Cl as HCl; and in this step H₂O replaces the grafted group's Cl with OH, releasing HCl", "sort": "co-reactant's ligand exchange", "process": "Steps of this sort occur in a co-reactant's half-cycle of atomic layer deposition. These molecules and this surface are one of many combinations that were calculated for comparison, and need not be a working process.", "equation": "O–WCl₄* + H₂O → O–WCl₃(OH)* + HCl", "notation": "A star marks what is bound to the surface. The atoms before a grafted atom count the surface's hydrogens that its ligands have taken, and it may be bonded to more.", "surface": "hydroxylated monoclinic HfO₂(-111), with 2.3 terminal OH and 2.3 bridging OH per nm², carrying the product of O–H* + WCl₅ → O–WCl₄* + HCl. Its W atom is bonded to two O of the face's own", "molecules": ["WCl₅, tungsten pentachloride", "H₂O, water", "HCl, hydrogen chloride"], "series": [{"series": "on several surfaces: first WCl₅ binds at X–H and loses Cl as HCl; and in this step H₂O replaces the grafted group's Cl with OH, releasing HCl", "what_changes": "the surface", "here": "hydroxylated monoclinic HfO₂(-111), with 2.3 terminal OH and 2.3 bridging OH per nm²"}, {"series": "on hydroxylated monoclinic HfO₂(-111), with 2.3 terminal OH and 2.3 bridging OH per nm²: first MCl₅ binds at O–H and loses Cl as HCl; and in this step H₂O replaces the grafted group's Cl with OH, releasing HCl", "what_changes": "the central atom M", "here": "W"}], "method": {"slab": "The slab was cut from the bulk crystal, with 3 trilayers, of which the lowest is held. Water was split on it, at places that were sought with the learned potential PET-MAD and ranked in r²SCAN+rVV10. Its back has the same ending, which is held too. The cell has r²SCAN+rVV10's own lattice constants. A terminal OH can lean over to bridge two Hf at almost no change of energy, so an adsorbate can move it. On the like face of ZrO₂ every OH is bridging. For this record DFT relaxed all but the 45 held atoms of the slab's 130 (Hf₃₆WH₁₁O₇₈Cl₄), in a periodic cell of 11.87 by 12.09 Å at 114° (1.31 nm²) that is 27.5 Å high.", "dft": "Plane-wave PAW DFT in our DFT code, with a cutoff of 540 eV (around which the plane waves fade out), the Γ point alone, Gaussian smearing of 0.01 eV and a dipole correction. Each gas is one molecule in a box, at the same cutoff. Structures were converged on r²SCAN+rVV10's own forces, to 0.03 eV/Å unless a doubt says otherwise, by our optimiser, in which a learned potential only chooses the next point. Each energy is then a single point with a search for lower electronic states, magnetic ones included. The values in HSE06-D3(BJ), rev-vdW-DF2, RPBE and ωB97M-V are such single points on r²SCAN+rVV10's structures, and not those methods' own minima or saddles. RPBE has no dispersion term, so can put a state that dispersion binds, as it does a large adsorbed molecule, far too high.", "search": "Paths were searched with the potential PET-MAD (PET-MAD-S 1.6, learned from r²SCAN without spin), with D3(BJ) added. From 9 choices of reacting atoms it relaxed 308 poses with the bonds half made, tried to climb from 51 of them to saddles, and drove the bonds from 30 other starts, and found 30 paths, repeats included. The choices were of these sorts: at the grafted W, with the molecule's hydrogen going straight to the Cl; at the grafted W, with the molecule's proton passed on by an OH bonded to two Hf; at the grafted W, with the molecule's proton passed on by an OH bonded to one Hf. A second learned potential made 161 further searches for saddles and relaxed 200 poses of the adsorbed gas. 7 of the lowest paths were then tried in DFT. The record gives one that runs downhill from the gas if there is one, and otherwise the lowest, preferring those without side reactions. Each saddle has a negative curvature in DFT, and was followed down on both sides. A lower path, or another reaction altogether, may exist. Any barrier between the gas and the path's start wasn't searched for in DFT.", "zero_point_terms": "They are harmonic, from the vibrations of 14 atoms at and around the reacting bonds, with all the others held. Each is for r²SCAN+rVV10's own states, and needn't suit a method whose value is between others.", "warnings": "The optimiser's points go through the program's interface for dynamics, which can warn of a trajectory's energy whenever the search jumps to an unrelated structure. A real change of electronic state at a given structure shows against its single point, and is then listed as a doubt."}, "known_errors": ["This sort of step missed our check against measurements. Against 4 measured apparent activation energies, of silanes with silica's OH and of water with Al–CH₃, with zero-point terms added, r²SCAN+rVV10 was off by 0.27 eV on average (31% of their mean size), and too low in 2. On the same structures the error was 0.26 eV (30%) in HSE06-D3(BJ), 0.28 eV (33%) in rev-vdW-DF2, 0.48 eV (56%) in RPBE. Of 5 differences over 0.3 eV between those cases, r²SCAN+rVV10 had the right sign in 3, and was off by 0.45 eV (55%) on average. One reference was measured in supercritical CO₂, and one is our slope through two measured rates. No barrier of a metal precursor, or on a nitride, was checked. As a rough test of energies, one molecule's ligand exchanges in r²SCAN+rVV10 released this share of a whole cycle's measured heat, which includes the film's condensation: 72% for Al₂O₃.", "In 97 random steps of this kind, searched with one potential, a second search with twice the tries found a path more than 0.1 eV lower, or one with no barrier, in 16, where barriers averaged 0.9 eV. Three slower ones hadn't ended, and neither search can find a mechanism that wasn't among its routes.", "On our structures, mostly of non-metals, VASP's single points repeated 133 of r²SCAN+rVV10's barriers to 0.008 eV on average (1% of their mean size), and 159 reaction energies to 0.012 eV (1%). A finer k-mesh moved such values by under 0.01 eV on average (under 1%), and by 0.17 eV at most.", "Energies are electronic ones, extrapolated to no smearing, with no zero-point, thermal or entropy terms and no spin–orbit coupling. They hold for this slab and coverage, and the slab's size wasn't varied for this case."], "doubts": ["Some of these results are doubtful; see the notes after them."], "reacting_bonds": {"site_and_mechanism": "at the grafted W, with the molecule's proton passed on by an OH bonded to two Hf", "bonds_to_form": ["W126–O131", "H132–O116", "H119–Cl128"], "bonds_to_break": ["O131–H132", "O116–H119"], "bonds_free_to_break_or_stay": ["Hf107–Cl128", "W126–Cl128"]}, "outcome": "Three saddles were found on the path.", "values": [{"quantity": "barrier"}, {"quantity": "saddle's energy from the gas"}, {"quantity": "reverse barrier"}, {"quantity": "adsorption energy", "definition": "The energy of the adsorbed complex less that of the reactants apart. It's negative where the gas binds, before it reacts. Only places near the reacting sites were searched.", "eV": {"r²SCAN+rVV10": -1.48, "HSE06-D3(BJ)": -1.4, "rev-vdW-DF2": -1.27, "RPBE": -0.75, "ωB97M-V": -1.41}, "agreement": "The slab's 4 methods with dispersion agree on the sign, and span 0.21 eV, or 14% of r²SCAN+rVV10's value. RPBE, without dispersion, has the same sign as r²SCAN+rVV10.", "zero_point_term_to_add_eV": {"r²SCAN+rVV10": 0.1}}, {"quantity": "reaction energy", "definition": "The energy of the products apart less that of the reactants apart. It's negative where the step releases energy. The surface after was relaxed from this path's end, and may not be in its lowest form.", "eV": {"r²SCAN+rVV10": -0.18, "HSE06-D3(BJ)": -0.04, "rev-vdW-DF2": -0.14, "RPBE": -0.1, "ωB97M-V": -0.18}, "agreement": "The slab's 4 methods with dispersion agree on the sign, and span 0.14 eV, or 78% of r²SCAN+rVV10's value. RPBE, without dispersion, has the same sign as r²SCAN+rVV10.", "zero_point_term_to_add_eV": {"r²SCAN+rVV10": -0.04}}, {"quantity": "reaction energy before anything leaves", "definition": "The energy of the path's end less that of the reactants apart.", "eV": {"r²SCAN+rVV10": -0.5, "HSE06-D3(BJ)": -0.39, "rev-vdW-DF2": -0.43, "RPBE": -0.09, "ωB97M-V": -0.43}, "agreement": "The slab's 4 methods with dispersion agree on the sign, and span 0.11 eV, or 22% of r²SCAN+rVV10's value. RPBE, without dispersion, has the same sign as r²SCAN+rVV10.", "zero_point_term_to_add_eV": {"r²SCAN+rVV10": 0.02}}, {"quantity": "desorption energy of what leaves", "definition": "The energy of the products apart less that of the path's end. It includes the surface's relaxation afterwards, and no barrier to it was searched for.", "eV": {"r²SCAN+rVV10": 0.32, "HSE06-D3(BJ)": 0.35, "rev-vdW-DF2": 0.29, "RPBE": -0.02, "ωB97M-V": 0.25}, "agreement": "The slab's 4 methods with dispersion agree on the sign, and span 0.10 eV, or 31% of r²SCAN+rVV10's value.", "zero_point_term_to_add_eV": {"r²SCAN+rVV10": -0.07}}], "notes": ["Where two minima follow each other on the path, the saddle between them wasn't located. They can differ in conformation or in bonding.", "A separate search over sites and conformers found no product of this equation alone that lies more than 0.05 eV below this path's."], "states": {"about": "All of these are r²SCAN+rVV10's, unless a key names another method. An atom's number is its place in the cell, and a bonded neighbour is any atom within about 1.3 times the sum of the covalent radii, which at a saddle can be a mere contact. Energies count from the surface before the step, with any arriving gas far away. An imaginary wavenumber is from DFT's curvature along a direction that the optimiser's model gave, so its size is a lower limit. Stiff vibrations are the harmonic ones above 1300 cm⁻¹, of the atoms around the reacting bonds alone. Atoms' moments are Hirshfeld's. A slab's gap and edges are those of the whole thin slab at its k-points, surface states and underside included, so they aren't the material's own. Where a molecule has no bound empty level, its LUMO is a state of its box. The dipole is the whole cell's, and is positive where its positive end is on top.", "in_order": [{"state": "the surface before the step", "is": "a minimum", "lengths_Å": {"H119–Cl128": 2.48, "O116–H119": 0.96, "Hf107–Cl128": 2.59, "W126–Cl128": 2.63}, "stiff_vibrations_per_cm": [3836], "bonded_neighbours_Å": {"Hf107": "O96 2.05, O83 2.07, O114 2.15, O116 2.17, O85 2.18, O109 2.39, Cl128 2.59", "O116": "H119 0.96, Hf91 2.07, Hf107 2.17", "H119": "O116 0.96", "W126": "O121 1.70, O109 2.07, Cl129 2.30, Cl130 2.36, Cl127 2.44, Cl128 2.63", "Cl128": "Hf107 2.59, W126 2.63"}, "bader_charges_e": {"Hf107": 2.72, "O116": -1.29, "H119": 0.61, "W126": 2.45, "Cl128": -0.67}, "moments_muB": {"cell": 1.0, "W126": 0.75, "Cl129": 0.12}, "gap_eV": {"r²SCAN+rVV10": 1.67, "HSE06-D3(BJ)": 2.7}, "band_edges_from_the_vacuum_eV": {"r²SCAN+rVV10": {"highest_filled": -5.68, "lowest_empty": -4.01}, "HSE06-D3(BJ)": {"highest_filled": -6.39, "lowest_empty": -3.69}}, "dipole_e_Å": -0.52}, {"state": "the arriving gas", "is": "a molecule of H₂O", "lengths_Å": {"O131–H132": 0.96}, "stiff_vibrations_per_cm": [1642, 3811, 3913], "bonded_neighbours_Å": {"O131": "H132 0.96, H133 0.96", "H132": "O131 0.96"}, "bader_charges_e": {"O131": -1.13, "H132": 0.57}, "homo_lumo_gap_eV": {"r²SCAN+rVV10": 7.22, "HSE06-D3(BJ)": 7.97}}, {"state": "the adsorbed complex", "is": "a minimum off the path, the lowest that was found with the gas whole, which may lie at another site", "energy_eV": -1.48, "lengths_Å": {"O131–H132": 1.05, "O131–Hf108": 2.21, "H132–O123": 1.45}, "stiff_vibrations_per_cm": [1623, 2299, 3807, 3853], "bonded_neighbours_Å": {"Hf108": "O82 2.07, O95 2.11, O87 2.16, O113 2.17, O115 2.18, O110 2.18, O131 2.21", "O123": "H125 0.96, Hf99 2.06", "O131": "H133 0.96, H132 1.05, Hf108 2.21", "H132": "O131 1.05"}, "bader_charges_e": {"Hf108": 2.76, "O123": -1.27, "O131": -1.23, "H132": 0.66, "sum over the atoms from the gas": 0.02}, "moments_muB": {"cell": 1.0, "W126": 0.76, "Cl129": 0.12}, "gap_eV": {"r²SCAN+rVV10": 1.67, "HSE06-D3(BJ)": 2.73}, "dipole_e_Å": -0.35, "other_bonds_since_the_reactants": "Hf108–O131 formed"}, {"state": "the path's start", "is": "a minimum", "energy_eV": -0.53, "lengths_Å": {"W126–O131": 4.26, "H132–O116": 2.99, "H119–Cl128": 2.66, "O131–H132": 0.97, "O116–H119": 0.99, "Hf107–Cl128": 2.58, "W126–Cl128": 2.65}}, {"state": "saddle 1", "is": "a saddle", "energy_eV": 0.32, "lengths_Å": {"W126–O131": 2.81, "H132–O116": 1.95, "H119–Cl128": 2.93, "O131–H132": 0.97, "O116–H119": 0.96, "Hf107–Cl128": 2.58, "W126–Cl128": 2.68}, "angles_deg": {"H132–O131–W126": 94, "Cl128–W126–O131": 63, "O131–H132–O116": 158, "H119–O116–H132": 83, "O116–H119–Cl128": 82, "Hf107–Cl128–H119": 58, "W126–Cl128–H119": 101}, "imaginary_wavenumber_per_cm": 98, "stiff_vibrations_per_cm": [1647, 3629, 3813, 3817], "bonded_neighbours_Å": {"Hf107": "O96 2.06, O83 2.07, O114 2.14, O85 2.15, O116 2.23, O109 2.31, Cl128 2.58", "O116": "H119 0.96, Hf91 2.13, Hf107 2.23", "H119": "O116 0.96", "W126": "O121 1.70, O109 2.07, Cl129 2.30, Cl130 2.39, Cl127 2.56, Cl128 2.68", "Cl128": "Hf107 2.58, W126 2.68", "O131": "H133 0.96, H132 0.97", "H132": "O131 0.97"}, "bader_charges_e": {"Hf107": 2.72, "O116": -1.28, "H119": 0.58, "W126": 2.46, "Cl128": -0.67, "O131": -1.17, "H132": 0.6}, "moments_muB": {"cell": 1.0, "W126": 0.77, "Cl129": 0.12}, "gap_eV": {"r²SCAN+rVV10": 1.71, "HSE06-D3(BJ)": 2.75}, "dipole_e_Å": -0.49}, {"state": "intermediate 1", "is": "a minimum", "energy_eV": 0.26, "lengths_Å": {"W126–O131": 2.35, "H132–O116": 1.75, "H119–Cl128": 2.95, "O131–H132": 0.99, "O116–H119": 0.96, "Hf107–Cl128": 2.58, "W126–Cl128": 2.87}}, {"state": "intermediate 2", "is": "a minimum", "energy_eV": -0.65, "lengths_Å": {"W126–O131": 3.03, "H132–O116": 2.46, "H119–Cl128": 2.02, "O131–H132": 0.99, "O116–H119": 0.98, "Hf107–Cl128": 3.81, "W126–Cl128": 5.71}, "other_bonds_since_the_reactants": "Hf98–Cl128 and Hf107–O131 formed"}, {"state": "saddle 2", "is": "a saddle", "energy_eV": -0.38, "lengths_Å": {"W126–O131": 2.33, "H132–O116": 1.27, "H119–Cl128": 1.81, "O131–H132": 1.14, "O116–H119": 1.02, "Hf107–Cl128": 3.98, "W126–Cl128": 5.81}, "angles_deg": {"H132–O131–W126": 107, "Cl128–W126–O131": 15, "O131–H132–O116": 147, "H119–O116–H132": 94, "O116–H119–Cl128": 167, "Hf107–Cl128–H119": 39, "W126–Cl128–H119": 39}, "imaginary_wavenumber_per_cm": 404, "stiff_vibrations_per_cm": [1470, 1767, 2790, 3772], "bonded_neighbours_Å": {"Hf107": "O96 1.98, O83 2.04, O85 2.09, O114 2.15, O116 2.32, O131 2.32, O109 2.46, H132 2.34", "O116": "H119 1.02, Hf91 2.14, Hf107 2.32", "H119": "O116 1.02", "W126": "O121 1.70, O109 2.04, O131 2.33, Cl129 2.31, Cl130 2.35, Cl127 2.41", "Cl128": "Hf98 2.60", "O131": "H133 0.97, H132 1.14, Hf107 2.32, W126 2.33", "H132": "O131 1.14, Hf107 2.34"}, "bader_charges_e": {"Hf107": 2.71, "O116": -1.31, "H119": 0.6, "W126": 2.48, "Cl128": -0.7, "O131": -1.28, "H132": 0.65}, "moments_muB": {"cell": 1.0, "W126": 0.76, "Cl129": 0.11}, "gap_eV": {"r²SCAN+rVV10": 1.69, "HSE06-D3(BJ)": 2.72}, "dipole_e_Å": -0.39, "other_bonds_since_the_reactants": "Hf98–Cl128 formed"}, {"state": "intermediate 3", "is": "a minimum", "energy_eV": -0.94, "lengths_Å": {"W126–O131": 2.16, "H132–O116": 0.98, "H119–Cl128": 1.71, "O131–H132": 2.45, "O116–H119": 1.06, "Hf107–Cl128": 4.06, "W126–Cl128": 5.71}, "stiff_vibrations_per_cm": [1528, 2137, 3457, 3822], "bonded_neighbours_Å": {"Hf107": "O96 2.01, O85 2.09, O83 2.10, O131 2.13, O114 2.14, O109 2.38, O116 2.39", "O116": "H132 0.98, H119 1.06, Hf91 2.21, Hf107 2.39", "H119": "O116 1.06", "W126": "O121 1.71, O109 2.07, O131 2.16, Cl129 2.30, Cl130 2.37, Cl127 2.44", "Cl128": "Hf98 2.65", "O131": "H133 0.96, Hf107 2.13, W126 2.16", "H132": "O116 0.98"}, "bader_charges_e": {"Hf107": 2.73, "O116": -1.28, "H119": 0.61, "W126": 2.51, "Cl128": -0.68, "O131": -1.27, "H132": 0.63}, "moments_muB": {"cell": 1.0, "W126": 0.76, "Cl129": 0.11}, "gap_eV": {"r²SCAN+rVV10": 1.72, "HSE06-D3(BJ)": 2.76}, "dipole_e_Å": -0.47, "other_bonds_since_the_reactants": "Hf98–Cl128 and Hf107–O131 formed"}, {"state": "saddle 3", "is": "a saddle", "energy_eV": -0.44, "lengths_Å": {"W126–O131": 2.18, "H132–O116": 0.97, "H119–Cl128": 1.29, "O131–H132": 2.41, "O116–H119": 2.46, "Hf107–Cl128": 4.17, "W126–Cl128": 5.24}, "angles_deg": {"H132–O131–W126": 91, "Cl128–W126–O131": 22, "O131–H132–O116": 89, "H119–O116–H132": 76, "O116–H119–Cl128": 145, "Hf107–Cl128–H119": 32, "W126–Cl128–H119": 24}, "imaginary_wavenumber_per_cm": 230, "stiff_vibrations_per_cm": [2830, 3755, 3787], "bonded_neighbours_Å": {"Hf107": "O96 2.04, O83 2.08, O131 2.15, O85 2.16, O114 2.16, O116 2.20, O109 2.41", "O116": "H132 0.97, Hf91 2.10, Hf107 2.20", "H119": "Cl128 1.29", "W126": "O121 1.71, O109 2.06, O131 2.18, Cl129 2.30, Cl130 2.36, Cl127 2.46", "Cl128": "H119 1.29", "O131": "H133 0.96, Hf107 2.15, W126 2.18", "H132": "O116 0.97"}, "bader_charges_e": {"Hf107": 2.75, "O116": -1.28, "H119": 0.33, "W126": 2.5, "Cl128": -0.34, "O131": -1.27, "H132": 0.6}, "moments_muB": {"cell": 1.0, "W126": 0.76, "Cl129": 0.11}, "gap_eV": {"r²SCAN+rVV10": 1.71, "HSE06-D3(BJ)": 2.74}, "dipole_e_Å": -0.5, "other_bonds_since_the_reactants": "Hf107–O131 formed"}, {"state": "the path's end", "is": "a minimum", "energy_eV": -0.5, "lengths_Å": {"W126–O131": 2.24, "H132–O116": 0.97, "H119–Cl128": 1.32, "O131–H132": 2.6, "O116–H119": 2.68, "Hf107–Cl128": 4.23, "W126–Cl128": 4.58}, "stiff_vibrations_per_cm": [2371, 3681, 3749], "bonded_neighbours_Å": {"Hf107": "O96 2.05, O83 2.08, O116 2.15, O114 2.16, O131 2.17, O85 2.17, O109 2.41", "O116": "H132 0.97, Hf91 2.08, Hf107 2.15", "H119": "Cl128 1.32", "W126": "O121 1.71, O109 2.05, O131 2.24, Cl129 2.30, Cl130 2.34, Cl127 2.47", "Cl128": "H119 1.32", "O131": "H133 0.97, Hf107 2.17, W126 2.24", "H132": "O116 0.97"}, "bader_charges_e": {"Hf107": 2.75, "O116": -1.3, "H119": 0.39, "W126": 2.49, "Cl128": -0.42, "O131": -1.26, "H132": 0.61}, "moments_muB": {"cell": 1.0, "W126": 0.76, "Cl129": 0.11}, "gap_eV": {"r²SCAN+rVV10": 1.7, "HSE06-D3(BJ)": 2.74}, "dipole_e_Å": -0.54, "other_bonds_since_the_reactants": "Hf107–O131 formed"}, {"state": "the surface after the step", "is": "a minimum", "lengths_Å": {"W126–O131": 2.15, "H132–O116": 0.96, "O131–H132": 2.36}, "stiff_vibrations_per_cm": [3818, 3838], "bonded_neighbours_Å": {"Hf107": "O96 2.05, O83 2.08, O131 2.14, O114 2.16, O85 2.17, O116 2.18, O109 2.42", "O116": "H132 0.96, Hf91 2.08, Hf107 2.18", "W126": "O121 1.71, O109 2.05, O131 2.15, Cl129 2.31, Cl130 2.36, Cl127 2.47", "O131": "H133 0.96, Hf107 2.14, W126 2.15", "H132": "O116 0.96"}, "bader_charges_e": {"Hf107": 2.75, "O116": -1.29, "W126": 2.51, "O131": -1.27, "H132": 0.61}, "moments_muB": {"cell": 1.0, "W126": 0.76, "Cl129": 0.11}, "gap_eV": {"r²SCAN+rVV10": 1.71, "HSE06-D3(BJ)": 2.75}, "band_edges_from_the_vacuum_eV": {"r²SCAN+rVV10": {"highest_filled": -5.49, "lowest_empty": -3.77}, "HSE06-D3(BJ)": {"highest_filled": -6.2, "lowest_empty": -3.45}}, "dipole_e_Å": -0.38, "other_bonds_since_the_reactants": "Hf107–O131 formed"}, {"state": "the leaving gas", "is": "a molecule of HCl", "lengths_Å": {"H119–Cl128": 1.28}, "stiff_vibrations_per_cm": [2971], "bonded_neighbours_Å": {"H119": "Cl128 1.28", "Cl128": "H119 1.28"}, "bader_charges_e": {"H119": 0.29, "Cl128": -0.29}, "homo_lumo_gap_eV": {"r²SCAN+rVV10": 7.77, "HSE06-D3(BJ)": 8.29}}]}, "structures": {"about": "Positions in Å of the reacting groups and the atoms that hold them, with the vacuum along +z. The slab is periodic in its plane, so two bonded atoms may be printed a cell apart. The minima and saddles are r²SCAN+rVV10's.", "the path's start": "O83 0.36 9.98 13.66; O85 -2.30 10.88 13.97; Hf91 2.15 9.03 14.47; O96 0.80 12.53 15.15; Hf98 2.76 13.06 14.72; Hf107 -0.51 10.98 15.25; O109 -1.74 8.92 15.72; O114 -1.66 12.79 15.49; O116 1.19 9.95 16.04; H119 1.43 9.79 16.98; O121 -3.43 7.47 17.56; W126 -2.21 8.64 17.70; Cl127 -3.89 10.34 17.24; Cl128 -0.84 10.91 17.80; Cl129 -2.06 8.87 19.99; Cl130 -0.40 7.11 17.65; O131 1.92 9.28 18.55; H132 1.38 8.48 18.64; H133 1.50 9.90 19.16", "saddle 1": "O83 0.37 9.97 13.67; O85 -2.30 10.87 13.97; Hf91 2.15 9.02 14.46; O96 0.82 12.52 15.19; Hf98 2.76 13.06 14.71; Hf107 -0.55 10.97 15.22; O109 -1.58 8.97 15.71; O114 -1.66 12.79 15.43; O116 1.21 9.94 16.13; H119 1.71 10.57 16.66; O121 -3.37 7.65 17.38; W126 -2.03 8.66 17.71; Cl127 -3.83 10.39 17.18; Cl128 -0.95 11.11 17.77; Cl129 -2.19 8.86 20.00; Cl130 -0.64 6.71 17.55; O131 0.59 8.86 18.72; H132 0.98 9.05 17.85; H133 0.58 9.71 19.17", "saddle 2": "O83 0.34 9.90 13.65; O85 -2.31 10.89 13.94; Hf91 2.17 9.00 14.45; O96 0.74 12.45 14.97; Hf98 2.78 13.04 14.98; Hf107 -0.58 10.98 15.12; O109 -1.75 8.88 15.66; O114 -1.67 12.78 15.52; O116 1.18 9.86 16.14; H119 1.80 10.55 16.56; O121 -3.47 7.56 17.65; W126 -2.19 8.67 17.64; Cl127 -3.65 10.53 17.20; Cl128 2.56 11.99 17.35; Cl129 -1.89 9.23 19.86; Cl130 -0.41 7.14 17.63; O131 -0.69 10.44 17.38; H132 0.30 9.98 17.05; H133 -0.57 11.04 18.12", "saddle 3": "O83 0.38 9.98 13.64; O85 -2.30 10.91 13.96; Hf91 2.16 9.03 14.46; O96 0.80 12.51 15.13; Hf98 2.76 13.07 14.74; Hf107 -0.55 10.98 15.22; O109 -1.70 8.90 15.60; O114 -1.66 12.80 15.53; O116 1.19 9.95 16.09; H119 0.92 11.53 17.94; O121 -3.37 7.64 17.52; W126 -2.12 8.81 17.62; Cl127 -3.85 10.49 17.16; Cl128 1.41 12.57 18.53; Cl129 -1.94 9.33 19.85; Cl130 -0.30 7.30 17.66; O131 -0.98 10.64 17.30; H132 1.03 9.39 16.85; H133 -1.34 11.38 17.81", "the path's end": "O83 0.37 9.98 13.65; O85 -2.30 10.91 13.96; Hf91 2.15 9.03 14.46; O96 0.80 12.54 15.17; Hf98 2.76 13.07 14.73; Hf107 -0.53 10.98 15.23; O109 -1.70 8.91 15.61; O114 -1.66 12.80 15.53; O116 1.16 9.94 16.04; H119 0.37 10.97 18.39; O121 -3.37 7.65 17.54; W126 -2.09 8.78 17.61; Cl127 -3.83 10.49 17.17; Cl128 1.56 11.23 18.90; Cl129 -1.86 9.27 19.85; Cl130 -0.34 7.23 17.61; O131 -0.98 10.71 17.33; H132 1.51 10.08 16.93; H133 -1.54 11.42 17.67"}, "notes_on_the_results": {"doubts": ["The path's start lies 0.95 eV above the adsorbed complex. No path up to it was converged, so a higher saddle may lie there. Or a much easier way may start from that complex.", "Another proposed path, which might be lower, came to nothing in DFT. It reacted in another way first.", "In the adsorbed complex, from which the barrier counts, the gas is bonded to Hf108 and not to the reacting site. It binds there by 1.48 eV in r²SCAN+rVV10, so much of that value may be its release, and not the reaction's own barrier."]}, "run_times": ["search for the lowest product with the learned potential PET-MAD and D3(BJ), 2 runs (132 to 133 atoms): 413 to 554 s each on 16 vCPUs (AMD EPYC).", "first guesses at the step's saddles with the learned potential PET-MAD and D3(BJ), 3 runs (132 to 133 atoms): 482 to 686 s each on 16 vCPUs (AMD EPYC).", "relaxations with a learned potential, and not DFT, 4 runs (130 to 133 atoms): 21 to 48 s each on one shared H100.", "checks of the proposed structures with the learned potential PET-MAD and D3(BJ), 4 runs (132 to 133 atoms): 58 to 901 s each on 8 vCPUs (AMD EPYC, Intel Xeon).", "r²SCAN+rVV10 relaxation in our DFT code, with the learned potential PET-MAD choosing the steps, 19 runs (126 to 133 atoms): 44 to 1,143 s each on 16 vCPUs (AMD EPYC, Intel Xeon).", "r²SCAN+rVV10 single point in our DFT code, with a search for lower electronic states, 27 runs (126 to 133 atoms): 99 to 719 s each on 16 vCPUs (AMD EPYC, AMD EPYC 9755, Intel Xeon, Intel Xeon 6975P-C).", "r²SCAN+rVV10 relaxation of a molecule in our DFT code, with the learned potential PET-MAD choosing the steps, 4 runs (2 to 6 atoms): 12 to 123 s each on 8 vCPUs (AMD EPYC, Intel Xeon).", "r²SCAN+rVV10 single point of a molecule in our DFT code, with a search for lower electronic states, 4 runs (2 to 6 atoms): 15 to 49 s each on 8 vCPUs (AMD EPYC, AMD EPYC 9755).", "search for the step's paths with the learned potential PET-MAD and D3(BJ), 2 runs (133 atoms): 6,852 to 10,032 s each on 16 vCPUs (AMD EPYC, Intel Xeon).", "searches for saddles and their ends with a learned potential, and not DFT, 6 runs (133 atoms): 28 to 643 s each on one shared H100.", "turning groups about their bonds, with no energies, 2 runs: 2 to 3 s each on 4 vCPUs (AMD EPYC, Intel Xeon).", "r²SCAN+rVV10 search for saddles and their ends in our DFT code, with the learned potential PET-MAD choosing the steps, 2 runs (133 atoms): 26,378 to 54,097 s each on 16 vCPUs (Intel Xeon).", "rev-vdW-DF2 single point in our DFT code, with a search for lower electronic states, 5 runs (130 to 133 atoms): 93 to 248 s each on 16 vCPUs (AMD EPYC, Intel Xeon).", "RPBE single point in our DFT code, with a search for lower electronic states, 5 runs (130 to 133 atoms): 72 to 222 s each on 16 vCPUs (AMD EPYC, Intel Xeon).", "HSE06-D3(BJ) single point in our DFT code, with a search for lower electronic states, 5 runs (130 to 133 atoms): 19 to 27 s each on one H100.", "ωB97M-V single point in our DFT code, with a search for lower electronic states, 5 runs (130 to 133 atoms): 47 to 57 s each on one H100.", "rev-vdW-DF2 single point of a molecule in our DFT code, with a search for lower electronic states, 3 runs (2 to 3 atoms): 11 to 14 s each on 8 vCPUs (AMD EPYC).", "RPBE single point of a molecule in our DFT code, with a search for lower electronic states, 3 runs (2 to 3 atoms): 6 to 7 s each on 8 vCPUs (AMD EPYC).", "HSE06-D3(BJ) single point of a molecule in our DFT code, with a search for lower electronic states, 3 runs (2 to 3 atoms): 11 to 12 s each on 8 vCPUs (AMD EPYC).", "ωB97M-V single point of a molecule in our DFT code, with a search for lower electronic states, 3 runs (2 to 3 atoms): 31 to 34 s each on 8 vCPUs (AMD EPYC).", "r²SCAN+rVV10 force constants by finite differences in our DFT code, 11 runs (130 to 133 atoms): 1,789 to 5,867 s each on 16 vCPUs (AMD EPYC, AMD EPYC 9755, Intel Xeon, Intel Xeon 6975P-C).", "r²SCAN+rVV10 force constants by finite differences in our DFT code, 3 runs (2 to 3 atoms): 27 to 35 s each on 8 vCPUs (AMD EPYC).", "rev-vdW-DF2 single points on 6 structures in our DFT code, with a search for lower electronic states (133 atoms): 1,935 s on 16 vCPUs (Intel Xeon).", "RPBE single points on 6 structures in our DFT code, with a search for lower electronic states (133 atoms): 560 s on 16 vCPUs (AMD EPYC).", "HSE06-D3(BJ) single points on 6 structures in our DFT code, with a search for lower electronic states (133 atoms): 127 s on one H100.", "ωB97M-V single points on 6 structures in our DFT code, with a search for lower electronic states (133 atoms): 341 s on one H100."]}